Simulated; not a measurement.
{"defect": "interstitial In", "place": "0.3 Å into the amorphous InGaZnO₄ from interface 1, amorphous InGaZnO₄ under amorphous Al₂O₃", "stack": "amorphous Al₂O₃ on amorphous InGaZnO₄", "series": ["interstitial In in a stack of amorphous Al₂O₃ on amorphous InGaZnO₄, by its depth at interface 1, amorphous InGaZnO₄ under amorphous Al₂O₃"], "model": "The clean cell has 270 atoms and is 11.0 × 11.0 Å in the plane. It repeats 14 Å of amorphous InGaZnO₄ and 11 Å of amorphous Al₂O₃, with no vacuum. The periodic stack has 14 Å of amorphous InGaZnO₄ and 11 Å of amorphous Al₂O₃, with two abrupt interfaces and no hydrogen. Both glasses were melted and quenched together, with walls to keep their cations from mixing, on the learned potential NEP89, and then annealed on the learned potential PET-MAD, while a restraint kept the layers from polarising along the normal. This one was chosen from 8 that r²SCAN relaxed, by their energies, gaps, built-in fields and odd coordinations. r²SCAN aged it by keeping whichever of 630 local disturbances lowered it, and relaxed its atoms and its period at a fixed area. The disorder of so small a cell leaves a built-in field of about 0.4 V/nm in the amorphous InGaZnO₄, in r²SCAN. It is one model of many possible local structures.", "method": "Plane-wave PAW DFT in our DFT code, with waves that fade out about a cutoff of 510 eV and end at 561, the one k-point (¼, ¼, ¼) and 0.01 eV of Gaussian smearing. The meta-GGA r²SCAN and the screened hybrid HSE06 each relaxed all the atoms, at a fixed lattice. The learned potential PET-MAD, which knows no charge, relaxed 82 starts near this site and proposed 16 forms. Rough neutral single points, and then the relaxed states' orbitals, suggested which charges could be stable with the Fermi level between about 0.0 and 4.2 eV on HSE06's scale below. No charge past ±4 was tried, nor past ±2 in a cell that differs from the clean one only by an O atom or an added H. r²SCAN relaxed the likeliest forms, and some that were built by rule, with the charge +3, +2, +1 or 0. In each charge that it held, it also relaxed any new form among the lowest two that another learned potential found from those forms and 32 or more distortions. That search had two rounds, whose starts and forms are counted together, repeats included. The second had more and other distortions, and handed up to twice as many forms to r²SCAN. HSE06 relaxed the lowest of them and further starts, with the charge +3, +2 or +1. Each charge's lowest state was then solved again, in every functional, with a free spin and a search for lower electronic states. A charge counts only if it stays at the defect. Its periodic images are removed by this study's own solution of Komsa and Pasquarello's model, with a Gaussian charge and a fitted dipole between layers of calculated permittivity, lined up at the far atoms. As a check, HSE06 relaxed each state again in a cell of twice the area, without that search. A layer's band edges are calculated apart, in the same functional on a k-mesh, and lined up by the potential at its inner atoms. They are the bulk material's, and lack a thin layer's confinement, though a monolayer's are those of the lone sheet. A crystal's have r²SCAN's shift from spin–orbit coupling, which nothing else has, and a glass's lie in the tails of its bands. No energy has vibrations or temperature.", "known_errors": "Against 10 measured levels of dangling bonds at Si and SiC under SiO₂, HSE06 was 0.58 eV off on average (28% of the gap). That failed our check, as it did no better between like cases than predicting no change. On Si its +1/0 levels were on average 0.31 eV too low (28%), and its 0/−1 levels 0.13 eV too high (12%). On SiC those of a C adatom over a second-layer C, which may not be the measured centre, were 2.01 eV too high (62%). Against 46 measured levels of main-group defects in bulk crystals, placed in the middle of such stacks' channels, HSE06 gave a value for 43, and was 0.13 eV off on average (7% of the gap). That missed our marks, but beat predicting no change between like cases. Against 24 measured levels of transition metals placed likewise, HSE06 was 0.18 eV off on average (13% of the gap). That passed our check. Against 9 measured levels in insulators, which are less surely assigned, HSE06 gave a value for 7, and was 0.54 eV off on average (8% of the insulator's calculated gap), mostly too low. That missed our marks, but beat predicting no change between like cases. Against 36 measured valence offsets at insulators, HSE06 was 0.73 eV off on average (36% of their size), mostly too low. That missed our marks, but beat predicting no change between like cases. HSE06's isotropic hyperfine couplings were a median of 22% from 9 measured ones. That missed our marks, but beat predicting no change between like cases. This stack's HSE06 barrier for holes from amorphous InGaZnO₄ into amorphous Al₂O₃, as a mean over its interfaces, is 1.21 eV (127%) under one laboratory's measurement, and has the opposite sign, so which side's band edge is the higher is probably wrong here. A 4×4 k-mesh moved r²SCAN's formation energies of seven defects by up to 0.03 eV (about 1%) in a stack on Si that is 12 Å wide, and a Si vacancy's by 0.18 eV (about 5%) in one of 11 Å. The search for forms had one round unless the method says two, and it can miss a lower one, above all in a glass. After one round, a harder search put some charge over 0.1 eV lower in r²SCAN in 18 of 70 random defects, by 0.55 eV on average (19% of those formation energies) and up to 1.3. After two, a third round did so in 8 of 50 others, by 0.47 eV on average (23% of those formation energies) and up to 1.0. A state with fewer than two unpaired electrons had our DFT code's light search for lower electronic states, and its standard one lowered none of 180 such states. In 139 defects, VASP's r²SCAN levels on the same structures differed by 0.02 eV on average (0.8% of the first layer's HSE06 gap).", "notes": ["In HSE06 these atoms have left their sites in the clean stack, by up to 2.1 Å: in charge +3, Zn41. The energies and levels of such a charge include that rearrangement.", "In HSE06's charge +3 the added atom has pushed one of the stack's own over 2 Å away. The place given is the added atom's, and the trap may lie several Å from it.", "In HSE06's charge +3 the atoms that have moved or rebonded reach nearly or right across the cell, so that form may need its own periodic images. A cell of twice the area gave no check of it.", "A level within about 1 eV of an edge of amorphous InGaZnO₄ may be that of a carrier which the glass traps by itself, beside the defect.", "In charge +3 it lies 4.1 Å into the amorphous InGaZnO₄ from interface 1, amorphous InGaZnO₄ under amorphous Al₂O₃.", "In HSE06 the valence band of amorphous Al₂O₃ reaches into the gap of amorphous InGaZnO₄, to 0.39 eV, so a level or a Fermi level under that lies in that band.", "At a level outside the gap of amorphous InGaZnO₄, one of the two charges would in time give its carrier to those bands. It stays at the defect here, since this thin cell's gap is wider or its own atoms hold it."], "conventions": "Edges, levels and orbitals count from each functional's own valence edge of amorphous InGaZnO₄, where that layer comes nearest to the defect. A formation energy has the Fermi level there, and exchanges atoms with tetragonal In. A solid element has its r²SCAN structure, a dense k-mesh, and no spin unless it's Cr, Mn, Fe, Co or Ni. A hybrid's energy for a metal is a doubtful zero, as the program often warned there of an unstable state, and its search lowered Co and Ni by 0.1 to 0.3 eV an atom. Atoms keep their numbers in the clean stack. The near atoms' places count from the defect's centre, with z across the layers. Each is at its periodic image nearest that, so a bond may cross the cell's edge. An IAO charge is an atom's charge in our DFT code's intrinsic atomic orbitals. A distortion includes any shift of whole layers against each other, which so small a cell can exaggerate.", "band_edges_eV": {"HSE06": {"amorphous InGaZnO₄": {"valence": 0.0, "conduction": 2.62}, "amorphous Al₂O₃": {"valence": 0.39, "conduction": 5.83}}, "HISS": {"amorphous InGaZnO₄": {"valence": 0.0, "conduction": 3.55}, "amorphous Al₂O₃": {"valence": 0.32, "conduction": 6.83}}, "TASK": {"amorphous InGaZnO₄": {"valence": 0.0, "conduction": 2.47}, "amorphous Al₂O₃": {"valence": 0.29, "conduction": 6.41}}, "r²SCAN": {"amorphous InGaZnO₄": {"valence": 0.0, "conduction": 1.51}, "amorphous Al₂O₃": {"valence": 0.36, "conduction": 4.73}}}, "lowest held charges as the Fermi level rises through the gap of amorphous InGaZnO₄": {"HSE06": ["+3"], "HISS": ["+3", "+1"], "TASK": ["+3", "+2", "+1"], "r²SCAN": ["+3"]}, "charge_transition_levels": [{"charges": "+3/+2", "eV": {"HSE06": 2.93, "HISS": 3.62, "TASK": 1.92, "r²SCAN": 1.95}, "against amorphous InGaZnO₄": {"over the conduction edge": ["HSE06", "HISS", "r²SCAN"], "in the gap": ["TASK"]}, "in_HSE06": {"both_charges_can_be_the_lowest": false, "mass_weighted_distortion_angstrom_root_u": 76.8, "note": "The two charges differ in their bonds, so the distortion and any relaxation energy include that rebonding, which may have a barrier.", "from the edges of amorphous InGaZnO₄, eV": {"over_valence": 2.93, "under_conduction": -0.31}, "from the edges of amorphous Al₂O₃, eV": {"over_valence": 2.54, "under_conduction": 2.9}, "at the fixed atoms of charge +2": {"vertical_level_eV": 1.18, "relaxation_energy_eV": 1.75}}}, {"charges": "+3/+1", "eV": {"HSE06": 2.69, "HISS": 3.32, "TASK": 1.96, "r²SCAN": 1.81}, "against amorphous InGaZnO₄": {"over the conduction edge": ["HSE06", "r²SCAN"], "in the gap": ["HISS", "TASK"]}, "in_HSE06": {"both_charges_can_be_the_lowest": true, "mass_weighted_distortion_angstrom_root_u": 78.2, "note": "The two charges differ in their bonds, so the distortion and any relaxation energy include that rebonding, which may have a barrier.", "from the edges of amorphous InGaZnO₄, eV": {"over_valence": 2.69, "under_conduction": -0.06}, "from the edges of amorphous Al₂O₃, eV": {"over_valence": 2.29, "under_conduction": 3.14}}}, {"charges": "+2/+1", "eV": {"HSE06": 2.44, "HISS": 3.02, "TASK": 2.0, "r²SCAN": 1.68}, "against amorphous InGaZnO₄": {"in the gap": ["HSE06", "HISS", "TASK"], "over the conduction edge": ["r²SCAN"]}, "in_HSE06": {"both_charges_can_be_the_lowest": false, "mass_weighted_distortion_angstrom_root_u": 9.0, "note": "The two charges differ in their bonds, so the distortion and any relaxation energy include that rebonding, which may have a barrier.", "from the edges of amorphous InGaZnO₄, eV": {"over_valence": 2.44, "under_conduction": 0.18}, "from the edges of amorphous Al₂O₃, eV": {"over_valence": 2.05, "under_conduction": 3.39}, "at the fixed atoms of charge +1": {"vertical_level_eV": 1.17, "relaxation_energy_eV": 1.27}, "eV in a cell of twice the area": 2.45}}], "U = E(q+1) + E(q−1) − 2E(q), in eV, by q": {"+2": {"HSE06": -0.49, "HISS": -0.61, "TASK": 0.09, "r²SCAN": -0.27}}, "charge_states": [{"charge": "+3", "formation_energy_eV": {"HSE06": -6.84, "HISS": -8.59, "r²SCAN": -4.64}, "in_HSE06": {"net_spin_moment_mu_B": 0, "atoms": [{"atom": "In271", "bonds_angstrom": {"O81": 2.043, "O90": 2.051, "O103": 2.138, "O74": 2.143, "O248": 2.277}, "iao_charge": 1.21}, {"atom": "Ga1", "bonds_angstrom": {"O248": 1.881, "O68": 1.901, "O91": 1.965, "O265": 1.98}, "bond_angles_degrees": [89.2, 95.2, 95.6, 97.7, 101.0, 161.7], "iao_charge": 1.0, "iao_charge_in_the_clean_stack": 0.98}, {"atom": "O72", "bonds_angstrom": {"Ga2": 1.857, "In21": 2.298, "In37": 2.401}, "bond_angles_degrees": [88.0, 111.9, 138.4], "iao_charge": -0.81, "iao_charge_in_the_clean_stack": -0.8}, {"atom": "O81", "bonds_angstrom": {"Ga10": 1.878, "Zn53": 1.96, "In271": 2.043}, "bond_angles_degrees": [92.7, 106.7, 118.9], "iao_charge": -0.89, "iao_charge_in_the_clean_stack": -0.98}, {"atom": "In22", "bonds_angstrom": {"O203": 2.071, "O131": 2.17, "O64": 2.179, "O77": 2.194, "O231": 2.215}, "iao_charge": 1.26, "iao_charge_in_the_clean_stack": 1.23}, {"atom": "O65", "bonds_angstrom": {"Ga19": 1.818, "Zn46": 1.975, "In35": 2.078}, "bond_angles_degrees": [101.6, 121.5, 135.4], "iao_charge": -0.95, "iao_charge_in_the_clean_stack": -0.95}, {"atom": "In24", "bonds_angstrom": {"O195": 2.046, "O263": 2.064, "O132": 2.221, "O91": 2.223, "O110": 2.314, "O231": 2.349}, "iao_charge": 1.15, "iao_charge_in_the_clean_stack": 1.16}, {"atom": "O248", "bonds_angstrom": {"Ga1": 1.881, "Zn41": 1.999, "Zn54": 2.05, "In271": 2.277}, "bond_angles_degrees": [82.4, 89.7, 98.0, 123.4, 123.9, 141.8], "iao_charge": -1.03, "iao_charge_in_the_clean_stack": -1.03}], "new_bonds_angstrom": {"Ga1–O91": 1.96, "Ga1–O265": 1.98, "In21–O72": 2.3, "In24–O110": 2.31, "In24–O231": 2.35, "In37–O72": 2.4, "In37–O218": 2.3, "In39–O117": 2.14, "Zn41–O258": 1.97, "Zn43–O85": 2.19, "Zn44–O104": 2.25, "O74–In271": 2.14, "O81–In271": 2.04, "O90–In271": 2.05, "O103–In271": 2.14, "O248–In271": 2.28}, "broken_bonds_angstrom": {"Ga1–O72": 2.46, "Ga1–O81": 2.39, "In22–O65": 3.05, "In24–O248": 3.94, "In35–O91": 3.52, "In37–O100": 3.34, "In38–O138": 2.77, "In39–O72": 3.43, "Zn41–O81": 3.68, "Zn41–O90": 4.01, "Zn43–O104": 2.86, "Zn44–O74": 2.8}, "largest_move_of_a_host_atom_angstrom": {"within 5 Å": 2.08, "beyond": 0.66}, "included_correction_for_periodic_images_eV": 0.47, "near_atoms_angstrom": {"O240": [-0.18, 1.13, 1.93], "O204": [-2.3, 0.18, 0.45], "O246": [-0.35, 2.08, -1.5], "O253": [-1.13, -0.86, -2.27], "Ga8": [-2.31, -1.05, -0.87], "Ga11": [2.71, -0.29, -0.1], "O101": [2.09, -0.81, 1.57], "O193": [1.98, -1.05, -1.59], "Zn47": [1.04, 2.56, -0.29], "Ga18": [-0.45, 0.75, -2.73], "Al172": [-1.86, 0.22, 2.21], "O61": [-0.99, -1.28, 2.42], "Al164": [1.34, 0.5, 2.58], "O216": [2.61, 1.53, 0.11], "O83": [-1.7, -2.55, -0.02], "Al149": [-3.19, 1.71, 0.3], "Zn53": [-1.49, -1.82, -3.88], "O74": [-0.25, -4.25, -2.25], "O103": [0.04, 4.18, -3.33], "Ga10": [0.73, -3.16, -4.86], "O81": [-1.11, -3.5, -4.81], "O90": [-3.03, 4.71, -3.23], "In271": [-1.35, -5.26, -3.79], "Zn41": [0.22, 4.13, -5.51], "O263": [1.26, -2.69, -6.62], "O132": [1.06, -5.07, -5.31], "O248": [-1.61, 4.86, -5.87], "Ga2": [-4.43, -5.21, -3.87], "In37": [-4.07, -2.17, -6.42], "O68": [-2.1, -2.69, -7.2], "O72": [-4.01, -4.38, -5.47], "Ga1": [-1.94, -4.54, -6.8], "O110": [3.7, -4.47, -6.26], "O64": [3.66, -1.25, -7.65], "Zn54": [-2.99, 3.91, -7.06], "In24": [1.67, -4.57, -7.38], "O91": [-0.44, -4.65, -8.06], "O195": [1.93, 4.49, -7.97], "O203": [-5.17, -3.15, -7.92], "O265": [-3.29, -5.31, -8.03], "In21": [-5.38, -5.07, -7.18], "O231": [2.88, -3.82, -9.26], "In22": [4.53, -2.35, -9.32], "O131": [3.96, -0.35, -9.96], "In35": [1.42, -3.31, -10.73], "Ga19": [2.72, -0.22, -11.33], "O65": [2.68, -2.0, -11.73], "O77": [-5.31, -2.93, -11.09], "Zn46": [3.73, -2.05, 12.24]}}, "higher_forms_without_the_electronic_search": {"HSE06": [{"eV_higher": 0.2, "net_spin_moment_mu_B": 0, "new_bonds_angstrom": {"Ga8–O130": 1.9, "Ga10–O74": 2.25, "Ga18–O129": 2.03, "In39–O117": 2.39, "Zn43–O85": 2.19, "Zn44–O104": 2.07, "O83–In271": 2.15, "O193–In271": 2.31, "O204–In271": 2.2, "O240–In271": 2.31, "O246–In271": 2.24, "O253–In271": 2.28}, "broken_bonds_angstrom": {"Ga8–O83": 2.78, "Ga10–O129": 2.73, "In31–O117": 2.66, "In38–O104": 2.76, "In39–O72": 3.1, "In40–O246": 2.54, "O82–Al171": 2.46}}], "r²SCAN": [{"eV_higher": 0.06, "net_spin_moment_mu_B": 0, "new_bonds_angstrom": {"Ga8–O130": 1.91, "Ga10–O74": 2.2, "Ga18–O129": 2.03, "In39–O117": 2.41, "Zn43–O85": 2.2, "Zn44–O104": 2.09, "O83–In271": 2.17, "O193–In271": 2.34, "O204–In271": 2.21, "O240–In271": 2.32, "O246–In271": 2.25, "O253–In271": 2.29}, "broken_bonds_angstrom": {"Ga8–O83": 2.73, "Ga10–O129": 2.71, "In31–O117": 2.61, "In38–O104": 2.65, "In39–O72": 3.04, "In40–O246": 2.54, "O82–Al171": 2.45}}, {"eV_higher": 0.4, "net_spin_moment_mu_B": 0, "new_bonds_angstrom": {"Ga8–O130": 1.95, "Ga13–O140": 1.98, "Ga14–O115": 2.0, "In39–O117": 2.29, "Zn43–O129": 2.15, "Zn44–O104": 2.23, "Zn53–O140": 2.05, "Zn57–O247": 2.08, "Zn59–O138": 2.16, "Zn60–O126": 2.12, "O74–In271": 2.11, "O83–In271": 2.1, "O129–In271": 2.16, "Al146–O213": 2.04, "O193–In271": 2.1, "O253–In271": 2.06}, "broken_bonds_angstrom": {"Ga8–O83": 2.57, "Ga13–O129": 2.72, "Ga14–O138": 2.88, "In23–O140": 2.62, "In36–O242": 2.53, "In39–O72": 3.06, "In40–O103": 2.74, "Zn44–O74": 2.45, "Zn53–O253": 2.3, "Zn57–O140": 3.88, "Zn60–O129": 3.62, "O82–Al171": 2.37}}, {"eV_higher": 0.82, "net_spin_moment_mu_B": 0, "new_bonds_angstrom": {"Ga6–O258": 2.2, "Ga8–O130": 1.91, "In39–O117": 2.44, "Zn43–O85": 2.22, "Zn44–O104": 2.03, "Zn60–O126": 2.17, "O74–In271": 2.19, "O83–In271": 2.05, "O193–In271": 2.11, "O253–In271": 2.13}, "broken_bonds_angstrom": {"Ga3–O74": 3.02, "Ga8–O83": 2.57, "In29–O104": 2.62, "In39–O72": 2.99, "Zn60–O129": 2.78}}, {"eV_higher": 0.91, "net_spin_moment_mu_B": 0, "new_bonds_angstrom": {"Ga6–O258": 2.18, "Ga8–O130": 1.92, "In39–O117": 2.45, "Zn43–O85": 2.25, "Zn44–O104": 2.02, "O74–In271": 2.19, "O83–In271": 2.04, "O193–In271": 2.1, "O253–In271": 2.14}, "broken_bonds_angstrom": {"Ga3–O74": 3.04, "Ga8–O83": 2.57, "In29–O104": 2.66, "In39–O72": 2.99}}]}}, {"charge": "+2", "formation_energy_eV": {"HSE06": -3.91, "HISS": -4.97, "r²SCAN": -2.69}, "in_HSE06": {"net_spin_moment_mu_B": 1, "atoms": [{"atom": "In271", "bonds_angstrom": {"O246": 2.152, "O204": 2.158, "O240": 2.258, "O253": 2.38, "Ga11": 2.874}, "iao_charge": 0.96}, {"atom": "Ga10", "bonds_angstrom": {"O132": 1.869, "O104": 1.884, "O81": 1.89, "O263": 1.949}, "bond_angles_degrees": [91.2, 94.2, 95.2, 95.9, 96.5, 164.3], "iao_charge": 0.95, "iao_charge_in_the_clean_stack": 0.95}, {"atom": "O129", "bonds_angstrom": {"Ga13": 1.954, "Ga18": 2.05, "Zn53": 2.062, "Zn60": 2.186}, "bond_angles_degrees": [85.1, 85.6, 89.1, 94.1, 146.9, 169.2], "iao_charge": -1.01, "iao_charge_in_the_clean_stack": -1.01}, {"atom": "Zn41", "bonds_angstrom": {"O103": 1.919, "O248": 1.956, "O90": 2.021, "O132": 2.219}, "bond_angles_degrees": [81.5, 88.6, 91.7, 105.0, 151.5, 161.1], "iao_charge": 1.53, "iao_charge_in_the_clean_stack": 1.54}, {"atom": "O81", "bonds_angstrom": {"Ga10": 1.89, "Zn53": 1.899, "Ga1": 1.912}, "bond_angles_degrees": [95.0, 116.2, 129.4], "iao_charge": -0.95, "iao_charge_in_the_clean_stack": -0.98}], "new_bonds_angstrom": {"Ga11–In271": 2.87, "Ga18–O129": 2.05, "O204–In271": 2.16, "O240–In271": 2.26, "O246–In271": 2.15, "O253–In271": 2.38}, "broken_bonds_angstrom": {"Ga10–O129": 2.68, "Zn41–O81": 2.54}, "largest_move_of_a_host_atom_angstrom": {"within 5 Å": 0.45, "beyond": 0.37}, "hirshfeld_spins": {"In271": 0.44, "O193": 0.07}, "hyperfine_couplings_MHz": [{"atom": "In271", "isotope": "In-115", "isotropic": 9780.3, "principal_values": [9697.0, 9707.6, 9936.2]}, {"atom": "O193", "isotope": "O-17", "isotropic": -108.9, "principal_values": [-128.1, -99.5, -99.1]}, {"atom": "O101", "isotope": "O-17", "isotropic": -55.6, "principal_values": [-72.5, -47.4, -47.0]}, {"atom": "O240", "isotope": "O-17", "isotropic": -46.6, "principal_values": [-66.6, -36.6, -36.6]}], "localised_orbitals": [{"eV": 1.69, "spin": "up", "filling": 1.0, "share_on_the_near_atoms": 0.86, "largest_shares": {"In271": 0.4, "O193": 0.09, "O101": 0.07, "O240": 0.06}}, {"eV": 3.37, "spin": "down", "filling": 0.0, "share_on_the_near_atoms": 0.6, "largest_shares": {"In271": 0.28, "O193": 0.06, "O101": 0.04, "O246": 0.04}}], "included_correction_for_periodic_images_eV": 0.31, "near_atoms_angstrom": {"In271": [-0.05, -0.04, -0.1], "O240": [-0.06, 1.04, 1.88], "O204": [-2.14, 0.13, 0.42], "O246": [-0.22, 1.68, -1.39], "O253": [-1.08, -0.84, -2.09], "O193": [2.06, -1.09, -1.59], "Ga11": [2.81, -0.3, -0.13], "O101": [2.18, -0.86, 1.59], "Ga8": [-2.5, -1.14, -0.93], "O61": [-0.98, -1.31, 2.4], "Al172": [-1.94, 0.16, 2.28], "Zn47": [1.27, 2.66, -0.55], "O83": [-1.65, -2.53, -0.01], "Al164": [1.45, 0.44, 2.62], "O216": [2.69, 1.52, 0.14], "Ga18": [-0.29, 0.62, -3.06], "Al149": [-3.13, 1.69, 0.24], "Zn53": [-1.57, -1.77, -3.74], "O129": [0.01, -0.74, -4.56], "O103": [0.01, 4.01, -3.07], "O104": [2.41, -2.94, -3.93], "Ga13": [1.27, 0.51, -5.4], "Ga10": [0.64, -3.34, -4.42], "O81": [-1.25, -3.49, -4.48], "O90": [-2.74, 4.54, -3.46], "Zn41": [-0.99, 4.98, -4.38], "Zn60": [-0.46, -1.34, -6.61], "O263": [0.86, -2.87, -6.3], "O132": [1.0, -5.14, -4.79], "Ga1": [-2.38, -4.01, -5.93], "O248": [-1.49, 5.37, -6.24]}}, "change of HSE06's formation energy in a cell of twice the area, eV": 0.05, "higher_forms_without_the_electronic_search": {"r²SCAN": [{"eV_higher": 0.62, "net_spin_moment_mu_B": 1, "new_bonds_angstrom": {"Ga6–O258": 2.23, "Ga8–O130": 2.0, "In39–O117": 2.42, "Zn44–O104": 2.12, "O74–In271": 2.25, "O83–In271": 2.16, "O193–In271": 2.26, "O253–In271": 2.18}, "broken_bonds_angstrom": {"Ga3–O74": 3.04, "In39–O72": 2.98}}]}}, {"charge": "+1", "formation_energy_eV": {"HSE06": -1.47, "HISS": -1.95, "r²SCAN": -1.01}, "in_HSE06": {"net_spin_moment_mu_B": 0, "atoms": [{"atom": "In271", "bonds_angstrom": {"O204": 2.162, "O240": 2.281, "O246": 2.338, "Ga11": 2.614}, "bond_angles_degrees": [74.9, 83.4, 96.6, 97.4, 101.5, 170.7], "iao_charge": 0.72}], "new_bonds_angstrom": {"Ga11–In271": 2.61, "Al192–O216": 2.0, "O204–In271": 2.16, "O240–In271": 2.28, "O246–In271": 2.34}, "largest_move_of_a_host_atom_angstrom": {"within 5 Å": 0.33, "beyond": 0.15}, "localised_orbitals": [{"eV": 1.66, "spin": "both", "filling": 1.0, "share_on_the_near_atoms": 0.86, "largest_shares": {"In271": 0.34, "O193": 0.1, "Ga11": 0.08, "O101": 0.07}}], "included_correction_for_periodic_images_eV": 0.08, "near_atoms_angstrom": {"In271": [0.0, 0.0, 0.0], "O204": [-2.11, 0.15, 0.44], "O240": [-0.11, 1.03, 2.03], "O246": [-0.41, 1.88, -1.32], "O253": [-1.13, -0.81, -2.15], "Ga11": [2.61, -0.16, -0.12], "Ga8": [-2.48, -1.11, -0.9], "O101": [2.24, -0.82, 1.7], "O61": [-0.98, -1.33, 2.43], "Ga18": [-0.42, 0.78, -2.84], "Al172": [-1.92, 0.16, 2.32], "O193": [2.26, -1.15, -1.66], "O83": [-1.69, -2.53, 0.01], "Zn47": [1.12, 2.8, -0.56], "Al164": [1.44, 0.43, 2.71], "O216": [2.68, 1.78, 0.26], "Al149": [-3.13, 1.68, 0.24]}}, "change of HSE06's formation energy in a cell of twice the area, eV": 0.06, "higher_forms_without_the_electronic_search": {"r²SCAN": [{"eV_higher": 0.39, "net_spin_moment_mu_B": 0, "new_bonds_angstrom": {"Ga10–O74": 1.9, "Ga12–In271": 2.53, "Ga18–O129": 2.15, "In24–O110": 2.28, "In24–O231": 2.34, "In37–O218": 2.39, "In39–O117": 2.17, "Zn41–O258": 2.09, "Zn43–O85": 2.06, "Zn44–O104": 2.12, "O74–In271": 2.26, "O81–In271": 2.14, "O90–In271": 2.16}, "broken_bonds_angstrom": {"Ga10–O129": 3.18, "Ga12–O74": 2.95, "In22–O65": 2.81, "In24–O248": 3.81, "In37–O100": 3.03, "In38–O138": 2.91, "In39–O72": 3.33, "Zn41–O81": 3.4, "Zn41–O90": 3.37, "Zn43–O104": 3.11, "Zn44–O264": 2.53}}]}}], "charges_tried_and_not_held": {"r²SCAN": {"0": "an electron lay in the stack's own empty states, wholly or in part"}}, "agreement_of_the_functionals": {"formation_energies_of_one_sign": "3 of 3"}, "run_times": ["r²SCAN relaxation in our DFT code (270 atoms): 71 s on 16 vCPUs (AMD EPYC).", "search of the defect's forms with the learned potential PET-MAD, 2 runs (271 atoms): 495 to 665 s each on 16 vCPUs (AMD EPYC).", "r²SCAN single point with a search for lower states in our DFT code (270 atoms): 135 s on 16 vCPUs (AMD EPYC).", "r²SCAN rough single points on the proposed forms in our DFT code, 2 runs (271 atoms): 152 to 173 s each on 16 vCPUs (AMD EPYC 9755).", "r²SCAN relaxation in our DFT code, 15 runs (270 to 271 atoms): 12 to 32 s each on one H100.", "relaxations with a learned potential, and not DFT, 6 runs (271 atoms): 9 to 21 s each on one shared H100.", "r²SCAN single point with a search for lower states in our DFT code, 3 runs (271 atoms): 15 to 21 s each on one H100.", "HSE06 relaxation in our DFT code (270 atoms): 19 s on one H200.", "HSE06 single point with a search for lower states in our DFT code (270 atoms): 35 s on one H200.", "HSE06 relaxation in our DFT code, 7 runs (271 to 541 atoms): 19 to 116 s each on one H100.", "HSE06 single point with a search for lower states in our DFT code, 5 runs (271 atoms): 37 to 51 s each on one H100.", "HISS single point with a search for lower states in our DFT code, 4 runs (270 to 271 atoms): 52 to 71 s each on one H100.", "TASK single point with a search for lower states in our DFT code, 3 runs (271 atoms): 13 to 15 s each on one H100.", "TASK single point with a search for lower states in our DFT code (270 atoms): 129 s on 16 vCPUs (AMD EPYC).", "HSE06 relaxation in our DFT code (540 atoms): 555 s on 60 vCPUs (Intel Xeon)."]}